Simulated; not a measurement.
{"formula": "LaAgAu2", "space_group": "Fm-3m", "property": "orbital make-up of the electronic states", "method": {"name": "r²SCAN, with Löwdin's projections of the states", "program": "our DFT code", "known_error": "In our tests on 61 crystals, our DFT code and VASP agreed within 0.05 eV on a centre and 1 point on a share nine times in ten, but another choice of orbitals often changes a share by 10 to 60% of itself, and typically moves a centre by 0.1 eV, or by 0.3 for an early metal's d and 0.7 for a metal's p."}, "notes": ["Our DFT code projects the states on free atoms' orbitals, made orthogonal by Löwdin's method, and our own script averages over energy, so counts and shares are approximate.", "A shell's centre is the mean energy of the middle 80% of its filled states, over all its element's atoms, and its marks are the means around their 10% and 90% points. Its count includes its share of the bonds, so a formally empty shell has one too.", "Energies are from the Fermi level, and states are counted down to −12 eV, or −17 for La 5d. A shell may have gaps between its marks, so its centre is a mean and needn't be a level. Weight in a distant band can pull a mark far out, and the centre too.", "Densities of states are of both spins, and are converged to about 5%, except beside narrow peaks and in dips. Those at the Fermi level are averaged over about 0.1 eV, so beside a steep edge they take in its tail.", "The rest of the states lies in shells that aren't named, such as most elements' outer s, or in no orbital, as between the atoms. Most metals' empty p shells aren't projected on, so their neighbours' counts and shares take in part of that weight.", "The d shell of La is wide enough to take in part of the neighbours' states, so its weight in the filled states and at the Fermi level can be too high.", "The f shell of La is empty in the free atom, so its count is mixed in from other states, and its weight in the filled states and at the Fermi level depends much on the projection.", "These states are calculated without spin–orbit coupling, which would split Au 5d."], "values": {"filled_shells": {"La 5d": {"electrons_per_atom": 2.4, "centre_eV": -3.1, "lower_mark_eV": -5.7, "upper_mark_eV": -0.4}, "La 4f": {"electrons_per_atom": 0.2, "centre_eV": -3.02, "lower_mark_eV": -5.4, "upper_mark_eV": -0.3}, "Ag 4d": {"electrons_per_atom": 9.8, "centre_eV": -4.61, "lower_mark_eV": -5.6, "upper_mark_eV": -3.6}, "Au 5d": {"electrons_per_atom": 9.6, "centre_eV": -4.64, "lower_mark_eV": -5.6, "upper_mark_eV": -3.7}}, "states_at_the_fermi_level_per_eV_per_atom": 0.36, "mean_states_per_eV_per_atom_in_ranges_from_the_fermi_level": {"−1.5 to 0 eV": 0.28, "−0.3 to 0 eV": 0.29, "0 to 0.3 eV": 0.55, "0 to 1.5 eV": 0.54}, "shares_at_the_fermi_level_percent": {"La 5d": 52, "La 4f": 5, "Au 5d": 5, "Ag 4d": 2, "the rest": 37}, "states_at_the_fermi_level_per_eV_per_atom_of_its_element": {"La 5d": 0.74, "La 4f": 0.079, "Ag 4d": 0.027, "Au 5d": 0.033}}, "structure": {"cell": {"a": 7.126}, "sites": [["La", "4a", 0, 0, 0], ["Ag", "4b", 0.5, 0.5, 0.5], ["Au", "8c", 0.25, 0.25, 0.25]], "relaxed_in": "r²SCAN", "starting_structure": "a calculated one from the Open Quantum Materials Database"}, "ground_state": {"method": "r²SCAN", "program": "our DFT code", "energy_above_hull_meV_per_atom": 43, "magnetic_order": "none"}, "notes_on_the_results": {"notes": ["Within 1.5 eV of the Fermi level the density of states, per eV and atom and averaged over about 0.1 eV, is highest (0.91) at +0.40 eV. It stays above half of that from +0.12 to +0.72 eV. Within 1.5 eV of the Fermi level it is lowest (0.26) at −0.80 eV."]}, "run_times": {"this_property": ["Our DFT code, r²SCAN single point with density of states (4 atoms, 9×9×9 k-mesh, 16×16×16 k-mesh for the density of states): 14 s on 4 vCPUs (AMD EPYC)."]}}